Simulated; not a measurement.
{"formula": "FeTiO3", "space_group": "P1", "property": "the gap and the moments in a hybrid functional", "method": {"name": "a hybrid functional, starting from the crystal as relaxed in r²SCAN+U (U = 2.5 eV on Fe and 1.4 eV on Ti)", "program": "dft", "settings": {"hybrid": "r2SCAN0"}, "run_in": "r²SCAN0", "as_run": ["The DFT code calculated the crystal as relaxed in r²SCAN+U, with no atom moved and in its magnetic order, in r²SCAN0, which has 25% exact exchange at every range, with the rest of exchange and correlation from r²SCAN."], "in_general": "Bands and any moments are made self-consistent in the hybrid from the ground state's magnetic order, with atoms held and without spin–orbit coupling. The less a crystal screens, the more exact exchange it needs. In our tests against 125 nonmagnetic solids' measured gaps, HSE06 was mostly nearer where PBE0 gave under 5 eV, which averaged 0.5 too wide. PBE0 was nearer above. Beyond 6.5 eV both fell short. The DFT code gives the levels and the moments, and our own scripts find the band edges among them."}, "notes": ["The DFT code calculated the crystal as relaxed in r²SCAN+U, with no atom moved and in its magnetic order, in r²SCAN0, which has 25% exact exchange at every range, with the rest of exchange and correlation from r²SCAN."], "values": {"band_gap_by_r²SCAN0_in_eV": 3.47}, "structure": {"cell": {"a": 5.078, "b": 5.108, "c": 5.515, "alpha": 116.76, "beta": 90.01, "gamma": 119.75}, "sites": [["Fe", "1a", 0, 0, 0], ["Fe", "1a", 0.2949, 0.5789, 0.8706], ["Ti", "1a", 0.501, 0.9979, 0.497], ["Ti", "1a", 0.7912, 0.5811, 0.374], ["O", "1a", 0.0818, 0.7764, 0.1919], ["O", "1a", 0.2027, 0.8017, 0.6663], ["O", "1a", 0.426, 0.5145, 0.2059], ["O", "1a", 0.585, 0.4562, 0.6677], ["O", "1a", 0.6946, 0.1242, 0.2058], ["O", "1a", 0.8633, 0.0686, 0.6753]], "relaxed_in": "r²SCAN+U (U = 2.5 eV on Fe and 1.4 eV on Ti)", "starting_structure": "a measured one from the Crystallography Open Database"}, "notes_on_the_results": {"notes": ["Band gap (r²SCAN0): 3.47 eV, indirect. The least direct gap is 3.54 eV. That is in the zone of the magnetic cell, which is twice as large as the crystal's primitive cell and folds its bands. r²SCAN+U's own gap is 1.99 eV, and its least direct gap is 2.05 eV.", "Moments in r²SCAN0: Fe1 3.47 (3.42 before), Fe2 3.46 (3.41 before) μB, with a net moment of 0.00 μB per formula unit."]}, "run_times": {"this_calculation": ["r²SCAN0 single point with band energies (20 atoms, 32 k-points, bands at 1 k-point, spin-polarised): 7.1 min on 16 vCPUs (AMD EPYC)."]}}